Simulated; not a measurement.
{"formula": "La2RhPd3In2", "space_group": "P3m1", "property": "orbital make-up of the electronic states", "method": {"name": "r²SCAN, with Löwdin's projections of the states", "program": "our DFT code", "known_error": "In our tests on 61 crystals, our DFT code and VASP agreed within 0.05 eV on a centre and 1 point on a share nine times in ten, but another choice of orbitals often changes a share by 10 to 60% of itself, and typically moves a centre by 0.1 eV, or by 0.3 for an early metal's d and 0.7 for a metal's p."}, "notes": ["Our DFT code projects the states on free atoms' orbitals, made orthogonal by Löwdin's method, and our own script averages over energy, so counts and shares are approximate.", "A shell's centre is the mean energy of the middle 80% of its filled states, over all its element's atoms, and its marks are the means around their 10% and 90% points. Its count includes its share of the bonds, so a formally empty shell has one too.", "Energies are from the Fermi level, and states are counted down to −12 eV, or −17 for La 5d, In 5s and In 5p. A shell may have gaps between its marks, so its centre is a mean and needn't be a level. Weight in a distant band can pull a mark far out, and the centre too.", "Densities of states are of both spins, and are converged to about 5%, except beside narrow peaks and in dips. Those at the Fermi level are averaged over about 0.1 eV, so beside a steep edge they take in its tail.", "The rest of the states lies in shells that aren't named, such as most elements' outer s, or in no orbital, as between the atoms. Most metals' empty p shells aren't projected on, so their neighbours' counts and shares take in part of that weight.", "The d shell of La is wide enough to take in part of the neighbours' states, so its weight in the filled states and at the Fermi level can be too high.", "The f shell of La is empty in the free atom, so its count is mixed in from other states, and its weight in the filled states and at the Fermi level depends much on the projection.", "These states are calculated without spin–orbit coupling, which would split In 5p."], "values": {"filled_shells": {"La 5d": {"electrons_per_atom": 2.1, "centre_eV": -2.36, "lower_mark_eV": -5.4, "upper_mark_eV": -0.3}, "La 4f": {"electrons_per_atom": 0.2, "centre_eV": -2.13, "lower_mark_eV": -3.9, "upper_mark_eV": -0.4}, "Rh 4d": {"electrons_per_atom": 8.4, "centre_eV": -1.99, "lower_mark_eV": -3.6, "upper_mark_eV": -1.1}, "Pd 4d": {"electrons_per_atom": 9.3, "centre_eV": -3.11, "lower_mark_eV": -4.1, "upper_mark_eV": -2.0}, "In 5s": {"electrons_per_atom": 1.2, "centre_eV": -5.99, "lower_mark_eV": -7.1, "upper_mark_eV": -1.6}, "In 5p": {"electrons_per_atom": 2.0, "centre_eV": -2.66, "lower_mark_eV": -4.5, "upper_mark_eV": -0.4}}, "states_at_the_fermi_level_per_eV_per_atom": 0.49, "mean_states_per_eV_per_atom_in_ranges_from_the_fermi_level": {"−1.5 to 0 eV": 0.63, "−0.3 to 0 eV": 0.49, "0 to 0.3 eV": 0.48, "0 to 1.5 eV": 0.65}, "shares_at_the_fermi_level_percent": {"La 5d": 32, "In 5p": 27, "Pd 4d": 12, "Rh 4d": 10, "La 4f": 3, "In 5s": 2, "the rest": 15}, "states_at_the_fermi_level_per_eV_per_atom_of_its_element": {"La 5d": 0.62, "La 4f": 0.06, "Rh 4d": 0.37, "Pd 4d": 0.15, "In 5s": 0.044, "In 5p": 0.52}}, "structure": {"cell": {"a": 4.629, "c": 9.415}, "sites": [["La", "1a", 0, 0, 0], ["La", "1b", "1/3", "2/3", 0.4885], ["Rh", "1a", 0, 0, 0.3167], ["Pd", "1a", 0, 0, 0.672], ["Pd", "1b", "1/3", "2/3", 0.1648], ["Pd", "1b", "1/3", "2/3", 0.8218], ["In", "1c", "2/3", "1/3", 0.2531], ["In", "1c", "2/3", "1/3", 0.7461]], "relaxed_in": "r²SCAN", "starting_structure": "a calculated one from the Open Quantum Materials Database"}, "ground_state": {"method": "r²SCAN", "program": "our DFT code", "energy_above_hull_meV_per_atom": 12, "magnetic_order": "none"}, "notes_on_the_results": {"notes": ["Within 1.5 eV of the Fermi level the density of states, per eV and atom and averaged over about 0.1 eV, is highest (1.40) at the lower end of that range. Within 1.5 eV of the Fermi level it is lowest (0.46) at −0.10 eV."]}, "run_times": {"this_property": ["Our DFT code, r²SCAN single point with density of states (8 atoms, 324 k-points, 1,792-point k-mesh for the density of states): 27 s on 16 vCPUs (AMD EPYC)."]}}